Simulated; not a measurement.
{"formula": "Tl4Y3NpTe8", "space_group": "R-3m", "property": "magnetic ground state among collinear orders", "method": {"name": "r²SCAN+rVV10", "program": "dft", "known_error": "On compounds of Ce, Yb and the actinides in our tests, it told rightly whether a magnet has a net moment or is an antiferromagnet in 29 of 41, and gave moments to 30 of 43 that have no magnetic order."}, "notes": ["The moments are spins alone, and a site's is that within a sphere whose radius is about 0.4 of its atom's shortest bond.", "The values with spin–orbit coupling rest on a further run, with no atom moved and the spins started along c. All the others leave it out. A small change in an actinide's spin doesn't show that the coupling matters little.", "A partly filled 5f shell has several states in r²SCAN, and a calculation can end in one that is up to 0.1 eV per atom above the lowest, with another gap and another ranking of the magnetic orders.", "The moments on neptunium are the spins alone, without the orbital moment, which opposes the spin and is usually as large or larger. The real moments on neptunium, and their order, may be quite different, or they may vanish.", "With moments on an open 5f shell, the gap in r²SCAN+rVV10 was typically one to two thirds of HSE06's in our tests, both without spin–orbit coupling, which may narrow them.", "With spin–orbit coupling a gap in r²SCAN+rVV10 is usually too narrow, so it needn't be nearer the real one than the gap without."], "caution": "Some of these results are doubtful; see the notes after them.", "structure": {"cell": {"a": 8.891, "c": 24.205}, "sites": [["Tl", "3a", 0, 0, 0], ["Tl", "9e", 0.5, 0, 0], ["Y", "9d", 0.5, 0, 0.5], ["Np", "3b", 0, 0, 0.5], ["Te", "6c", 0, 0, 0.2384], ["Te", "18h", 0.1639, 0.8361, 0.0942]], "relaxed_in": "r²SCAN+rVV10", "starting_structure": "a calculated one from the Alexandria database"}, "values": {"magnetic_order": "antiferromagnetic", "kind_of_order_is_decided_in_this_method": false, "net_moment_μB_per_formula_unit": 0.0, "site_moments_μB": {"Np": [3.82, -3.82]}, "with_spin_orbit": {"sizes_of_spin_moments_μB": {"Np": 3.67}}, "without_it_on_the_same_k_points": {"sizes_of_spin_moments_μB": {"Np": 3.82}}, "list_of_orders": [{"order": "the ground state's order (spins opposed in none of the Np–Np pairs at 8.89 Å and all at 9.57 Å)", "energy_meV_per_magnetic_atom": -1.1}, {"order": "spins opposed in 2/3 of the Np–Np pairs at 8.89 Å and 1/3 at 9.57 Å", "energy_meV_per_magnetic_atom": -0.9}, {"order": "spins opposed in 2/3 of the Np–Np pairs at 8.89 Å and 2/3 at 9.57 Å", "energy_meV_per_magnetic_atom": -0.1}, {"order": "parallel spins", "energy_meV_per_magnetic_atom": 0}]}, "ground_state": {"method": "r²SCAN+rVV10", "program": "dft", "energy_above_hull_meV_per_atom": 2}, "notes_on_the_results": {"notes": ["By their coarse meshes of k-points, the list's energies can be several meV off.", "The magnetic order is undecided, since the lowest states are too close to rank with confidence. One of them has a net moment of 4.0 μB per formula unit, and the values are for another. Spins are parallel out to 8.89 Å, and opposed in all of the Np–Np pairs at 9.56 Å and in all at 13.06 Å. The spins form alternating (001) layers, 8.1 Å apart. With its spins parallel, the net moment is 4.00 μB per formula unit, which counts the spin outside the spheres too. The spins lie 8.9 Å or more apart and hardly couple, so they would be paramagnetic at all but the lowest temperatures.", "This is the lowest state found from four collinear starts. The list's distances and energies, per Np, are from rougher runs with fewer k-points, on the structure relaxed from parallel spins. In the rougher runs, an opposed order at −0.1 meV per Np has a gap in r²SCAN+rVV10 that is 0.07 eV wider than parallel spins'.", "The runs that ranked the magnetic orders don't all agree, so the final runs' difference in energy isn't given.", "The ground state's band edges weren't searched for again with spin–orbit coupling, so its gap with that may be too wide.", "A run with spin–orbit coupling can settle in several states, so it was started both afresh and from the saved density of a run without the coupling. The start from the density gives the values with the coupling, since it ended 300 meV per Np atom below the fresh start, which had a gap of 0.14 eV. These starts can't rule out a still lower state. Each run that read the density was on the DFT code, and its time includes a repeat of the run that saved it."]}}